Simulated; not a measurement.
{"formula": "Mg(CH2N5)2·4H2O", "space_group": "P-1", "property": "band gap", "method": {"name": "HSE06, without phonons or spin–orbit coupling, but for the values that name the coupling", "program": "dft", "known_error": "In our tests on crystals of molecules or rare-gas atoms, HSE06's gap was 2 to 4.6 eV narrower than our G₀W₀'s and 3.8 narrower than one measured band gap, though 0.3 above one edge of absorption."}, "notes": ["Coordinates of k are in the reciprocal axes of the conventional cell."], "structure": {"cell": {"a": 5.857, "b": 7.367, "c": 7.061, "alpha": 105.92, "beta": 110.98, "gamma": 107.17}, "sites": [["Mg", "1a", 0, 0, 0], ["C", "2i", 0.0298, 0.4323, 0.6957], ["O", "2i", 0.2834, 0.0297, 0.2959], ["O", "2i", 0.2868, 0.1038, 0.9015], ["N", "2i", 0.0443, 0.3179, 0.1502], ["N", "2i", 0.1549, 0.637, 0.8294], ["N", "2i", 0.1554, 0.3148, 0.6334], ["N", "2i", 0.2361, 0.6481, 0.364], ["N", "2i", 0.2745, 0.4851, 0.2639], ["H", "2i", 0.0365, 0.1971, 0.4763], ["H", "2i", 0.2455, 0.1827, 0.8116], ["H", "2i", 0.2927, 0.9019, 0.3036], ["H", "2i", 0.3446, 0.4039, 0.6594], ["H", "2i", 0.4653, 0.147, 0.4083], ["H", "2i", 0.4851, 0.182, 0.0041]], "relaxed_in": "r²SCAN+rVV10", "starting_structure": "a calculated one from the Materials Cloud three-dimensional crystals database, as copied in the data set Massive Atomic Diversity"}, "values": {"band_gap_eV": 5.34, "gap_type": "direct", "valence_top_at": "zone-boundary point k = (−0.5, 0.5, 0.5)", "conduction_bottom_at": "zone-boundary point k = (−0.5, 0.5, 0.5)", "least_direct_gap_eV": 5.34, "band_gap_with_spin_orbit_eV": 5.34}, "ground_state": {"method": "r²SCAN+rVV10", "program": "dft", "energy_above_hull_meV_per_atom": 137, "band_gap_eV": 4.26, "magnetic_order": "none"}, "notes_on_the_results": {"notes": ["The conduction bands are as low at a point near k = (−0.27, 0.36, 0.37), to within 0.01 eV.", "Spin–orbit coupling doesn't change the gap in r²SCAN on this structure, and so is taken not to change HSE06's."]}, "run_times": {"this_property": ["HSE06 single point with band energies (29 atoms, 36 k-points, bands at 7 k-points): 14 s on 16 vCPUs (AMD EPYC).", "r²SCAN single point (29 atoms, 36 k-points): 11 s on 4 vCPUs (AMD EPYC).", "r²SCAN single point (29 atoms, 175 k-points): 10 s on 16 vCPUs (AMD EPYC).", "r²SCAN single point with band energies, 3 runs (29 atoms, 36 k-points): from 6 s (bands at 47 k-points) to 10 s (bands at 156 k-points) on 16 vCPUs (AMD EPYC), summing to 22 s.", "r²SCAN+SOC single point with band energies (29 atoms, 36 k-points, with a search for the band edges over many further k-points): 12 s on 16 vCPUs (AMD EPYC).", "Together these used 16 vCPU-minutes.", "Of these, the runs added for a study of the band edges with spin–orbit coupling (methods run: r²SCAN, r²SCAN+SOC) used 12 vCPU-minutes.", "A calculation may also rest on runs that weren't added for it."]}}